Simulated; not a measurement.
{"formula": "RbTmP4O12", "space_group": "P2_1/c", "property": "point defect", "of": {"defect": "interstitial O"}, "method": {"name": "HSE06 supercell at one k-point, with the atoms held where r²SCAN left them after a search in PBEsol, and corrected for its size", "program": "VASP 6.6.1, with our DFT code for the band gap and the permittivities, and pydefect 0.10.1 for the correction", "known_error": "This sort of defect wasn't checked systematically, but donors' levels deeper than 0.1 eV were 0.3 eV from measured ones on average, and anion vacancies' 0.5 eV; it binds localised holes less deeply than our study in r²SCAN, by up to 2 eV in the widest gaps."}, "notes": ["Charges from +2 to −2 were calculated, in a supercell of 72 atoms whose images lie 8.8 Å apart. There, at one mean-value k-point, away from Γ, VASP relaxed 16 defect structures with PBEsol, and then, with r²SCAN, the best at each charge that the defect held. A relaxation stops, often at its first step in the second functional, once it is predicted to gain under 4 meV more in the first or 8 meV in the second, and that gain is counted. One that runs out of steps may have up to 50 meV left. The size correction (after Kumagai and Oba) uses a static permittivity of 6.1 to 7.3 by axis.", "Each charge's spin was chosen at a k-point that splits degenerate levels, and in PBEsol unless another came close there, so a higher one may be the true one. Only its likeliest places were calculated, so a lower one may have been missed. Only the nearest neighbours are listed, so longer bonds may be left out.", "The remaining notes are on the crystal's structure and ground state.", "Tm is calculated as trivalent, with its 4f electrons held in the core, so their moment and levels are left out. Its PAW file is pslibrary's, regenerated with an added f projector that was set by agreement with VASP.", "Tm's empty 4f level may really lie below the conduction band, and narrow the gap.", "The gap in r²SCAN is usually too narrow, unless a real 4f level lies inside it."], "caution": "Some of these results are doubtful; see the notes after them.", "structure": {"cell": {"a": 10.199, "b": 8.793, "c": 12.685, "beta": 124.13}, "sites": [["Rb", "4e", 0.2331, 0.0629, 0.0428], ["Tm", "4e", 0.3158, 0.7278, 0.8176], ["P", "4e", 0.0248, 0.0241, 0.2802], ["P", "4e", 0.1985, 0.6128, 0.0247], ["P", "4e", 0.3272, 0.1708, 0.3685], ["P", "4e", 0.3906, 0.0919, 0.7424], ["O", "4e", 0.0364, 0.5508, 0.9011], ["O", "4e", 0.0737, 0.5868, 0.7191], ["O", "4e", 0.1349, 0.5933, 0.3016], ["O", "4e", 0.1555, 0.1571, 0.3455], ["O", "4e", 0.1634, 0.7146, 0.0997], ["O", "4e", 0.269, 0.0469, 0.5967], ["O", "4e", 0.2807, 0.2102, 0.756], ["O", "4e", 0.2973, 0.6727, 0.9818], ["O", "4e", 0.3719, 0.0256, 0.3367], ["O", "4e", 0.4249, 0.5427, 0.325], ["O", "4e", 0.4317, 0.2437, 0.4949], ["O", "4e", 0.4745, 0.6773, 0.7429]], "relaxed_in": "r²SCAN", "starting_structure": "a calculated one from the Materials Project"}, "values": {"host_band_gap_eV": 7.58, "stable_charges": [2, 1, 0, -2], "transition_levels": [{"charges": "+2/+1", "above_valence_band_eV": 0.39, "below_conduction_band_eV": 7.19}, {"charges": "+1/0", "above_valence_band_eV": 1.53, "below_conduction_band_eV": 6.05}, {"charges": "0/-2", "above_valence_band_eV": 2.77, "below_conduction_band_eV": 4.81}]}, "ground_state": {"method": "r²SCAN", "program": "our DFT code", "energy_above_hull_meV_per_atom": 0, "magnetic_order_without_4f_moments": "none"}, "notes_on_the_results": {"notes": ["VASP then ran HSE06 on five of the defect's structures and on the perfect cell, with the atoms held. Those are the states that were stable in r²SCAN or might become so, and the hybrid hasn't tested any other charge. The valence-band top is the perfect cell's highest level, moved by r²SCAN's step from its k-point to the true top, and the gap of 7.6 eV is HSE06's by our DFT code. The 4f electrons of Tm are held in the core, so any band edge, level or trapping that they would bring is left out.", "As the Fermi level rises through the gap, the defect's charge goes from +2 to +1, then 0, then −2. (+2/+1) lies 0.39 eV above the valence-band top and 7.19 eV below the conduction-band bottom. (+1/0) lies 1.53 eV above the valence-band top and 6.05 eV below the conduction-band bottom. (0/−2) lies 2.77 eV above the valence-band top and 4.81 eV below the conduction-band bottom. It takes more than one electron at once (negative U), and there the charge −1 lies 0.10 eV higher.", "Counting from the valence-band top, the study from r²SCAN's energies, in the same gap, has (+2/+1) at 0.38 eV; (+1/0) at 1.55 eV; (0/−1) unsettled at 1.71 eV; (−1/−2) at 3.66 eV. That study's energy at a charge of −1 isn't plain r²SCAN's, whose self-interaction tends to spread a carrier. The trapped hole's energy is taken from its orbital, as calculated in the same structure without that carrier.", "At a charge of −2, it has 1 P at 1.49 Å, and one P atom has moved 1.0 Å towards it. At a charge of 0, it has 1 O at 1.54 Å and 1 P at 1.76 Å. At a charge of +1, with one unpaired electron and 73% of the atoms' spin on one O, it has 1 O at 1.36 Å. At a charge of +2, it has 2 O at 1.45 to 1.50 Å.", "At a charge of +2, HSE06 leaves a force of 1.5 eV/Å, net of any in the perfect cell, on an atom, so that state might gain up to some tenths of an eV by relaxing. With self-interaction taken out, the study in r²SCAN traps a hole 3.66 eV from the valence-band top, at a charge of −1. Methods can differ by half an eV or more on such a carrier, even on one structure.", "In the study in r²SCAN, the last hole at a charge of +2 is bound hardly more deeply, if at all, than one that traps itself in the perfect crystal, which gains 1.06 eV with its self-interaction avoided. So it may belong or pass to the host, and that charge may not be stable. HSE06 often makes so wide a gap too narrow, by a few tenths of an eV or, in the widest, by over 2 eV, so levels may lie further from one edge or both than is given, and one just inside the true gap may be missed."]}, "run_times": {"this_property": ["Our DFT code, r²SCAN single point (72 atoms, 18 k-points): 15 s on 16 vCPUs (AMD EPYC).", "Our DFT code, HSE06 single point with band energies (72 atoms, 8 k-points, bands at 1 k-point): 6.5 min on 32 vCPUs (Intel Xeon).", "Our DFT code, r²SCAN single point with band energies (72 atoms, 24 k-points, bands at 4 k-points): 28 s on 16 vCPUs (Intel Xeon).", "Our DFT code, r²SCAN DFPT Γ-point phonons, permittivity and Born charges with their ground state (72 atoms, 18 k-points): 2.2 h on 16 vCPUs (AMD EPYC).", "pydefect, finite-size charge corrections, 28 runs: 2 to 5 s each on 4 vCPUs, summing to 96 s.", "Its runs, timed or not, include those on the perfect crystal, and the semilocal search for the defect's structures."]}}